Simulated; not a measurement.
{"formula": "EuIrSn2", "space_group": "Cmcm", "property": "Mössbauer parameters", "of": {"nucleus": "151Eu"}, "method": {"name": "r²SCAN", "program": "dft", "known_error": "In our tests its isomer shifts missed 26 measured ones by 1.3 mm/s on average, of a range of 14."}, "notes": ["The parameters are for atoms at rest. Velocities are for the γ ray of 21.54 keV. The coupling is eQVzz, for the ground level's tabulated quadrupole moment Q of +903 mb (Stone, IAEA, INDC(NDS)-0833, 2021).", "The isomer shift is against EuF₃, from the density at the nucleus by a straight line that is fitted to the measured shifts of 26 sites. It spreads the shifts of Eu(II) about half as widely again as they are measured. For Eu(III) it has held only in oxides and a fluoride. Beside Cl and Br, r²SCAN left that ion partly divalent, and its shift 4 mm/s too low. We haven't compared this nucleus's calculated couplings with measured ones.", "Spin–orbit coupling is left out, which can move the gradients at and beside Eu, Ir and Sn. In our tests it moved some heavy elements' by next to nothing, and Bi's in Bi₂Se₃ by over half.", "The gradients are those of the magnetic state, whose order, uneven filling of the orbitals or slight distortion can give a site a gradient or an asymmetry that the structure's symmetry forbids.", "In a metal, Eu that is really trivalent or of intermediate valence can come out too nearly divalent, with a shift that is several mm/s too low.", "The remaining notes are on the crystal's structure and ground state.", "r²SCAN puts Eu's filled 4f levels too high, which narrows the gap of a compound of divalent Eu or closes it, and its volume can be 5% too small.", "r²SCAN can choose the wrong magnetic order in a metal."], "caution": "The crystal's structure or ground state is in some doubt; see the notes after the results.", "values": {"sites": {"Eu": {"isomer_shift_mm_per_s": -8.8, "quadrupole_coupling_mm_per_s": -17.76, "Vzz_1e21_V_per_m2": -14.1, "asymmetry": 0.77, "Vzz_axis": "along b (towards a neighbouring Ir)"}}}, "structure": {"cell": {"a": 4.382, "b": 11.238, "c": 7.523}, "sites": [["Eu", "4c", 0, 0.065, 0.25], ["Ir", "4c", 0, 0.7884, 0.25], ["Sn", "8f", 0, 0.3513, 0.0481]], "relaxed_in": "r²SCAN", "starting_structure": "a calculated one from the Materials Project"}, "ground_state": {"method": "r²SCAN", "program": "dft", "energy_above_hull_meV_per_atom": 0, "magnetic_order": "antiferromagnetic", "kind_of_order_is_decided_in_this_method": false}, "notes_on_the_results": {"notes": ["No hyperfine field is given, since in our tests at Eu and Gd its contact part was 3 to 8 times the whole measured field.", "The remaining notes are on the crystal's structure and ground state.", "The magnetic order is undecided, since the lowest states are too close to rank with confidence.", "Spin–orbit coupling takes the ground state's density of states at the Fermi level from 0.54 to 0.75 per eV per atom. So large a change may come from a sharp peak, and is then unreliable."]}, "run_times": {"this_property": ["r²SCAN single point with electric field gradients, 2 runs (16 atoms, spin-polarised): 40 s (240 k-points) and 62 s (480 k-points) on 16 vCPUs (AMD EPYC)."]}}